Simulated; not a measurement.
{"formula": "Ba4IrSe", "space_group": "C2/m", "property": "relaxed structure and formation energy", "method": {"name": "r²SCAN+rVV10", "program": "our DFT code", "known_error": "On layered crystals in our tests, it missed measured formation enthalpies by 0.08 eV per atom and volumes by 1.9% on average. Its competing phases and elements may have used any of our builds. Put on one zero, their energies agreed within 0.13 meV per atom in nine of ten, but about one magnetic run in fifty ended in another state."}, "notes": ["A learned potential took the relaxation's first steps, and DFT finished it. No distortion of lower symmetry was looked for, except any that an order of spins or orbitals brings, so the crystal may be unstable against one.", "The values with spin–orbit coupling rest on a further run, with no atom moved. All the others leave it out. In our tests on six compounds, our DFT code and VASP differed by 0.01 eV per atom on average in the coupling's effect on the formation energy.", "The hull is built from a list of measured and predicted phases of these elements, in the same method. Most of those were relaxed by a learned potential and then loosely by DFT, which in a few left the potential's cell as it was.", "In our tests the cohesive energies of 22 transition metals missed by 0.4 eV per atom on average, and a compound carries its elements' errors in proportion.", "The states at the Fermi level are averaged over about 0.1 eV.", "A label such as Ba1 counts that element's sites, in the structure's order.", "The formation energy is relative to bcc Ba, fcc Ir and trigonal Se.", "Our list of phases has no other structure of this formula, so none was compared."], "structure": {"cell": {"a": 15.542, "b": 4.558, "c": 8.062, "beta": 101.07}, "sites": [["Ba", "4i", 0.1102, 0, 0.346], ["Ba", "4i", 0.3895, 0, 0.1174], ["Ir", "2a", 0, 0, 0], ["Se", "2d", 0, 0.5, 0.5]], "relaxed_in": "r²SCAN+rVV10", "before_relaxation": {"source": "a calculated one from the Alexandria database", "space_group": "C2/m", "cell": {"a": 15.519, "b": 4.63, "c": 8.225, "beta": 101.07}, "sites": [["Ba", "4i", 0.111, 0, 0.3472], ["Ba", "4i", 0.3885, 0, 0.1179], ["Ir", "2a", 0, 0, 0], ["Se", "2d", 0, 0.5, 0.5]]}}, "values": {"formation_energy_eV_per_atom": -0.841, "energy_above_hull_meV_per_atom": 90, "cohesive_energy_eV_per_atom": 4.04, "band_gap_eV": 0.0, "states_at_fermi_level_per_eV_per_atom": 0.51, "unenhanced_sommerfeld_coefficient_mJ_per_K2_per_mol_of_atoms": 1.19, "density_g_per_cm3": 4.86, "volume_Å3_per_atom": 46.71, "magnetic_order": "none", "formation_energy_with_spin_orbit_eV_per_atom": -0.82, "band_gap_with_spin_orbit_eV": 0.0, "states_at_fermi_level_with_spin_orbit_per_eV_per_atom": 0.49, "dimensions_of_bonding": 2, "is_polar": false, "nearest_neighbours_Å": {"Ba–Ir": 2.98, "Ba–Se": 3.23}, "neighbours": {"Ba1": "1 Ir at 2.98 Å and 2 Se at 3.24 Å", "Ba2": "2 Ir at 3.11 Å and 1 Se at 3.23 Å", "Ir": "6 Ba (2 at 2.98 and 4 at 3.11 Å) [octahedron, angles 86 to 94°]", "Se": "6 Ba (2 at 3.23 and 4 at 3.24 Å) [SeBa₆ octahedron, angles 82 to 98°]"}, "lowest_mixture_of_other_formulas": [{"formula": "Ba6Ir", "space_group": "Pnma", "share_of_atoms": 0.446, "formation_energy_eV_per_atom": -0.159, "structure_is_from": "Alexandria"}, {"formula": "BaSe", "space_group": "Fm-3m", "share_of_atoms": 0.333, "formation_energy_eV_per_atom": -2.395, "structure_is_from": "the Materials Project"}, {"formula": "Ba8Ir7", "space_group": "P-6m2", "share_of_atoms": 0.221, "formation_energy_eV_per_atom": -0.282, "structure_is_from": "our own calculations"}], "energy_above_that_mixture_meV_per_atom": 90}, "notes_on_the_results": {"notes": ["The strongest bonds, judged by their lengths, form layers, and the shortest contact between those is Ba–Ba at 4.94 Å.", "Weak moments appear on a coarse mesh of k-points, but not on the finest."]}, "run_times": {"relaxation_and_ground_state": ["The learned potential PET-MAD, first guess at the structure, which DFT may not use (6 atoms): 14 s on 4 vCPUs (AMD EPYC).", "Our DFT code, r²SCAN+rVV10 single point, 2 runs (6 atoms): 22 s (128 k-points, light settings) and 26 s (36 k-points, spin-polarised) on 4 vCPUs (Intel Xeon).", "Our DFT code, r²SCAN+rVV10 single point, 2 runs (6 atoms, 128 k-points, spin-polarised, light settings): 8 s each on 16 vCPUs (AMD EPYC).", "Our DFT code, r²SCAN+rVV10 relaxation, 5 runs (6 atoms): from 9 s (128 k-points, 5 steps) to 91 s (384 k-points, spin-polarised, 6 steps) on 16 vCPUs (AMD EPYC), summing to 3.6 min.", "Our DFT code, r²SCAN+rVV10 single point with band energies (6 atoms, 160 k-points, bands at 214 k-points): 9 s on 16 vCPUs (AMD EPYC).", "Our DFT code, r²SCAN+rVV10 single point with density of states (6 atoms, 80 k-points, 640-point k-mesh for the density of states): 10 s on 16 vCPUs (AMD EPYC).", "Our DFT code, r²SCAN+rVV10+SOC single point with density of states (6 atoms, 80 k-points, 640-point k-mesh for the density of states): 45 s on 16 vCPUs (AMD EPYC).", "Together these used 83 vCPU-minutes."]}}